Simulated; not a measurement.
{"formula": "CaMn2Al10", "space_group": "Cmcm", "property": "magnetic ground state among collinear orders", "method": {"name": "r²SCAN", "program": "dft", "known_error": "On metals of V to Ni other than oxides and halides in our tests, it told rightly whether a magnet has a net moment or is an antiferromagnet in 82 of 96, made strong magnets' net moments 14% too large on average, and gave moments to 13 of 22 that have no magnetic order. Its competing phases and elements may have used any of our builds. Put on one zero, their energies agreed within 0.13 meV per atom in nine of ten, but about one magnetic run in fifty ended in another state."}, "notes": ["The moments are spins alone, and a site's is that within a sphere whose radius is about 0.4 of its atom's shortest bond.", "A label such as Al1 counts that element's sites, in the structure's order.", "Plain r²SCAN's moments in the antiferromagnetic metals that we tested were about right where the measured ones are large, but 1 to 2 μB too high where those are about 2 μB or less. Plain r²SCAN also gives moments, small or large, to many metals that have no magnetic order."], "caution": "Some of these results are doubtful; see the notes after them.", "structure": {"cell": {"a": 9.046, "b": 10.319, "c": 9.121}, "sites": [["Ca", "4c", 0, 0.1241, 0.25], ["Mn", "8d", 0.25, 0.25, 0], ["Al", "8e", 0.2299, 0, 0], ["Al", "8f", 0, 0.1578, 0.5982], ["Al", "8f", 0, 0.3765, 0.0445], ["Al", "8g", 0.1521, 0.6277, 0.25], ["Al", "8g", 0.2302, 0.3633, 0.25]], "relaxed_in": "r²SCAN", "starting_structure": "a calculated one from the Alexandria database"}, "values": {"magnetic_order": "antiferromagnetic", "kind_of_order_is_decided_in_this_method": true, "net_moment_μB_per_formula_unit": 0.0, "site_moments_μB": {"Mn": [2.59, -2.59], "Al1": [0.05, -0.05]}, "list_of_orders": [{"order": "the ground state's order (spins opposed in all of the Mn–Mn pairs at 4.51 Å and all at 4.54 Å)", "energy_meV_per_magnetic_atom": -48}, {"order": "spins opposed in all of the Mn–Mn pairs at 4.51 Å and half at 4.54 Å", "energy_meV_per_magnetic_atom": -23}, {"order": "parallel spins", "energy_meV_per_magnetic_atom": 0}, {"order": "spins opposed in none of the Mn–Mn pairs at 4.51 Å and half at 4.54 Å", "energy_meV_per_magnetic_atom": 13.3}]}, "ground_state": {"method": "r²SCAN", "program": "dft", "energy_above_hull_meV_per_atom": 0}, "notes_on_the_results": {"notes": ["By their coarse meshes of k-points, the list's energies can be several meV off.", "Spins are opposed in all of the Mn–Mn pairs at 4.52 Å and in all at 4.56 Å. The spins form alternating (101) layers, 3.2 Å apart.", "This is the lowest state found from 19 collinear starts. The list's distances and energies, per Mn, are from rougher runs with fewer k-points, on the structure relaxed from parallel spins. With the two compared states relaxed and with the full k-points, this state lies 58 meV per Mn below parallel spins. The list leaves out further states, from +18.5 up."]}}